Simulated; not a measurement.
{"formula": "Rb2InAt6O18", "space_group": "R-3", "property": "relaxed structure and formation energy", "method": {"name": "r²SCAN", "program": "our DFT code", "known_error": "On oxides and halides in our tests, it missed measured formation enthalpies by 0.07 eV per atom and volumes by 1% on average."}, "notes": ["A learned potential took the relaxation's first steps, and DFT finished it. No distortion of lower symmetry was looked for, except any that an order of spins or orbitals brings, so the crystal may be unstable against one.", "The values with spin–orbit coupling rest on a further run, with no atom moved and the spins started along c. All the others leave it out. In our tests on six compounds, our DFT code and VASP differed by 0.01 eV per atom on average in the coupling's effect on the formation energy.", "The hull is built from a list of measured and predicted phases of these elements, in the same method. Most of those were relaxed by a learned potential and then loosely by DFT, which in a few left the potential's cell as it was.", "The states at the Fermi level are averaged over about 0.1 eV.", "A label such as O1 counts that element's sites, in the structure's order.", "Our list of phases has no other structure of this formula, so none was compared.", "Nearly all the compounds of At from which the hull is built are copies of like elements' compounds, so a missing competing phase is likelier than usual.", "Spin–orbit coupling, left out unless a result names it, is strong in At. In our r²SCAN tests it raised four astatides' formation energies by 0.2 eV per At atom, lowered KAtF₄'s by as much, and narrowed the astatides' gaps by up to 0.9 eV.", "Astatine has no stable isotope, so this crystal is radioactive.", "Without a U, r²SCAN can turn an insulating oxide or halide with moments into a metal.", "r²SCAN can give a metal moments that are too large, or that the real one lacks, and can choose the wrong order."], "caution": "Some of these results are doubtful; see the notes after them.", "structure": {"cell": {"a": 11.498, "c": 11.151}, "sites": [["Rb", "6c", 0, 0, 0.3375], ["In", "3a", 0, 0, 0], ["At", "18f", 0.0225, 0.3834, 0.7871], ["O", "18f", 0.0297, 0.5736, 0.3783], ["O", "18f", 0.0649, 0.164, 0.1207], ["O", "18f", 0.0766, 0.5566, 0.1175]], "relaxed_in": "r²SCAN", "before_relaxation": {"source": "a guess, made by putting other elements into another crystal's structure, with its cell estimated from like compounds, by learned potentials and a fit to DFT's volumes", "space_group": "R-3", "cell": {"a": 11.478, "c": 11.136}, "sites": [["Rb", "6c", 0, 0, 0.3319], ["In", "3a", 0, 0, 0], ["At", "18f", 0.0207, 0.3867, 0.7883], ["O", "18f", 0.0403, 0.5808, 0.3764], ["O", "18f", 0.0792, 0.1687, 0.1169], ["O", "18f", 0.0814, 0.5561, 0.1136]]}}, "values": {"formation_energy_eV_per_atom": -0.668, "energy_above_hull_meV_per_atom": 64, "band_gap_eV": 0.0, "states_at_fermi_level_per_eV_per_atom": 0.35, "unenhanced_sommerfeld_coefficient_mJ_per_K2_per_mol_of_atoms": 0.82, "density_g_per_cm3": 7.15, "volume_Å3_per_atom": 15.76, "magnetic_order": "ferromagnetic", "kind_of_order_is_decided_in_this_method": false, "net_moment_μB_per_formula_unit": 0.99, "formation_energy_with_spin_orbit_eV_per_atom": -0.548, "band_gap_with_spin_orbit_eV": 0.0, "states_at_fermi_level_with_spin_orbit_per_eV_per_atom": 0.33, "dimensions_of_bonding": 3, "is_polar": false, "nearest_neighbours_Å": {"At–O": 1.92, "In–O": 2.13, "Rb–O": 2.86}, "neighbours": {"Rb": "9 O (3 at 2.86, 3 at 2.92 and 3 at 3.15 Å) [3 more O at 3.49 Å]", "In": "6 O at 2.13 Å [InO₆ octahedron, angles 84 to 96°]", "At": "5 O (4 at 1.92 to 2.27 and 1 at 2.59 Å)", "O1": "2 At at 2.07 and 2.27 Å (123° apart) and 1 Rb at 3.15 Å", "O2": "1 At at 1.94 Å, 1 In at 2.13 Å (At–O–In 130°) and 1 Rb at 2.92 Å", "O3": "2 At at 1.92 and 2.59 Å (123° apart) and 1 Rb at 2.86 Å"}, "shortest_distances_of_other_pairs_Å": {"Rb–Rb": 3.63, "Rb–In": 3.76}, "lowest_mixture_of_other_formulas": [{"formula": "Rb3InAt6O18", "space_group": "P-1", "share_of_atoms": 0.691, "formation_energy_eV_per_atom": -0.851, "structure_is_by_analogy": true}, {"formula": "At2O5", "space_group": "P2_1/c", "share_of_atoms": 0.259, "formation_energy_eV_per_atom": -0.33, "structure_is_by_analogy": true}, {"formula": "In2O3", "space_group": "Ia-3", "share_of_atoms": 0.031, "formation_energy_eV_per_atom": -1.851, "structure_is_from": "the Materials Project"}, {"formula": "O2", "space_group": "C2/m", "share_of_atoms": 0.018, "formation_energy_eV_per_atom": -0.028, "structure_is_from": "the Materials Project"}], "energy_above_that_mixture_meV_per_atom": 64}, "notes_on_the_results": {"notes": ["Through its 6 O, In shares corners with 6 At. Through its 5 O, At shares corners with 1 In and 4 At (At–O–At 123°). That count leaves out Rb.", "The formation energy is relative to bcc Rb, tetragonal In, solid At₂ (a calculated form, as the solid has never been made) and O₂ molecules.", "The relaxed crystal is itself among the listed phases, one built by analogy with a form of Rb₂InI₆O₁₈.", "The magnetic order is undecided, since the lowest states are too close to rank with confidence.", "Its Fermi level lies about 0.1 eV below a gap of about 3.0 eV, with 1 hole between them for every 27 atoms. A functional without exact exchange, or a high symmetry, can spread out a carrier that the real crystal traps."]}, "run_times": {"relaxation_and_ground_state": ["The learned potential PET-MAD, first guess at the structure, which DFT may not use (27 atoms): 10 s on 4 vCPUs (Intel Xeon).", "Our DFT code, r²SCAN single point, 2 runs (27 atoms): 24 s (54 k-points, light settings) and 63 s (3×3×3 k-mesh, spin-polarised) on 4 vCPUs (Intel Xeon).", "Our DFT code, r²SCAN single point, 10 runs: from 13 s (27 atoms, 54 k-points, spin-polarised, light settings) to 2.0 min (27 atoms, 250 k-points, spin-polarised) on 16 vCPUs (Intel Xeon), summing to 9.1 min.", "Our DFT code, r²SCAN relaxation (27 atoms, 100 k-points, spin-polarised, 12 steps): 8.6 min on 16 vCPUs (Intel Xeon).", "Our DFT code, r²SCAN single point with band energies, 3 runs (27 atoms, 250 k-points, spin-polarised): from 50 s (bands at 13 k-points) to 3.4 min (bands at 26 k-points) on 16 vCPUs, summing to 5.7 min.", "Our DFT code, r²SCAN single point with density of states (27 atoms, 54 k-points, 432-point k-mesh for the density of states, spin-polarised): 84 s on 16 vCPUs (Intel Xeon).", "Our DFT code, r²SCAN+SOC single point with density of states (27 atoms, 54 k-points, 432-point k-mesh for the density of states): 20 min on 16 vCPUs (Intel Xeon).", "Together these used 12 vCPU-hours."]}}